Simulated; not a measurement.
{"formula": "VCo5Ga4", "space_group": "P4/mmm", "property": "magnetocrystalline anisotropy and orbital moments", "method": {"name": "r²SCAN with spin–orbit coupling, in the projected form, by second variation, summed by tetrahedra", "program": "dft", "known_error": "On 20 ferromagnetic metals in our tests, given their measured structures and orders, it had the measured easy direction for 16 and the anisotropy constant within a factor of two for 10, but another order can reverse its sign. r²SCAN has no unique form for spins that can tilt. On 60 random magnets with small cells, in the DFT code but with smearing, older PAW data and coarser k-meshes, the spin–orbit part in its multicollinear form, which we trust less, differed from the projected form's by a median of 21%, and had the other sign for 6. In the projected form, second variation came within 10% of self-consistent runs for 56 of the 58 of those that had both."}, "notes": ["The anisotropy is for 0 K, and includes the dipolar energy. We haven't tested the orbital moments against measurements.", "The remaining notes are on the crystal's structure and ground state.", "r²SCAN puts the magnetic metals Cr, Fe and Co too low in energy beside many of their compounds, so one that has been made can seem unstable, most of all where that element is among its competing phases.", "r²SCAN can give a metal moments that are too large, or that the real one lacks, and can choose the wrong order."], "caution": "The crystal's structure or ground state is in some doubt; see the notes after the results.", "structure": {"cell": {"a": 2.858, "c": 14.416}, "sites": [["V", "1a", 0, 0, 0], ["Co", "1d", 0.5, 0.5, 0.5], ["Co", "2h", 0.5, 0.5, 0.0974], ["Co", "2h", 0.5, 0.5, 0.301], ["Ga", "2g", 0, 0, 0.2009], ["Ga", "2g", 0, 0, 0.4004]], "relaxed_in": "r²SCAN", "starting_structure": "a calculated one from the Alexandria database"}, "values": {"anisotropy_constant_MJ_per_m3": 0.069, "anisotropy_energy_meV_per_magnetic_atom": 0.01, "easy_axis": "c", "hard_axis": "b", "direction_is_clear_of_the_k_point_error": true, "orbital_moments_μB": {"spins along c": {"Co1": 0.034, "Co2": 0.044, "Co3": 0.037}, "spins along a": {"Co1": 0.032, "Co2": 0.046, "Co3": 0.039}}}, "ground_state": {"method": "r²SCAN", "program": "dft", "energy_above_hull_meV_per_atom": 43, "magnetic_order": "antiferromagnetic"}, "notes_on_the_results": {"notes": ["In the calculated order, spins are opposed in all of the Co2–Co2 pairs at 2.81 Å and in half of the Co1–Co1 pairs at 2.86 Å. An element's sites are numbered as they come in the structure. The real crystal's pattern can be another.", "Spin–orbit coupling is added to the collinear state by second variation. In r²SCAN the spin moments within atomic spheres are Co1 ±0.73, Co2 ±1.33, Co3 ±0.83 μB.", "The easiest direction is c. Spins along a cost 0.0102 meV per magnetic atom more, and along b, the hardest, 0.0115. The barrier between the first two is K = 0.069 MJ/m³, to within about 0.007 from the k-points and how they are summed. The order has less symmetry than the crystal, and this is for the domain whose spins are reversed by the shortest step along b and kept by that along a.", "In meV per magnetic atom, the energy along a less that along c is made of +0.0117 from spin–orbit coupling in second variation with smearing, +0.0016 from removing the smearing and −0.0031 from the dipolar fields between the atoms (without a sample's shape). Half the change in each element's spin–orbit energy is V −0.0030, Co +0.0107, Ga +0.0034. That splits what two elements cause together equally between them, and would add up to the first part if second order were exact.", "Orbital moments are means over a site's atoms, projected on orthogonalised (Löwdin) atomic orbitals, in second variation, and positive where parallel to the atom's spin.", "The dipolar part is summed over the spin density of the run without spin–orbit coupling. It leaves out each atom's field on itself, taking an atom to be all the points that lie nearest to it. With touching spheres as the atoms, it would be −0.0030 meV per magnetic atom, in place of −0.0031.", "In its projected form, r²SCAN sees the spin density only along the direction that is being tested, so a tilt of the spins away from that direction has no exchange field.", "The finest k-mesh has 1,440 points. The directions' energies are summed on it by tetrahedra, which have no smearing but converge more slowly with the k-mesh. The density, the spin and orbital moments and the elements' shares have a Gaussian smearing of 0.1 eV. The PAW data and the cutoff, of 561 eV, are the defaults of the DFT code.", "The remaining notes are on the crystal's structure and ground state.", "In its magnetic order, a distortion strains the crystal by up to 1.4%, which is averaged out in the structure that is given."]}, "run_times": {"this_property": ["r²SCAN single point (20 atoms, 180 k-points, spin-polarised): 36 s on 8 vCPUs (Intel Xeon).", "NumPy and SciPy, dipolar sum over the spin density: 8 s on 8 vCPUs (Intel Xeon).", "r²SCAN single point with force-theorem magnetic anisotropy, continued from the converged state, 2 runs (20 atoms, 180 k-points, spin-polarised): 2.0 min and 8.2 min (1,440-point k-mesh for the non-self-consistent bands) on 8 vCPUs (Intel Xeon).", "Together these used 87 vCPU-minutes."]}}